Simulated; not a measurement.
{"series": "Wet etching by peracetic acid, as an oxidant, with 3 further water molecules: Ge(GeH₃)–GeH₃, with H or F on the centre", "what_changes": "the number of F groups on the centre", "about": "These values are gathered from the members' own records, and the series may have further members that aren't given here. A pair of members is compared in the methods that have both. The methods disagree on it if two put it in opposite orders, each by more than any stated margin, and it's otherwise too close to tell if one is within that margin. Signs are counted likewise. A percentage is null where the mean size is within the margin. Agreement between methods doesn't show that they're right.", "quantities": [{"quantity": "the free-energy barrier at 25 °C, in kJ/mol, as the largest rise from the separate reactants, their complex or an intermediate", "methods_and_checks": ["Each cluster is a free molecule, whose name gives the bond that breaks after a dash, or as atoms 1 and 2 of its SMILES, and one step's rate isn't a film's etch rate. The functionals' values are def2-TZVPD single points by PySCF 2.15.1, in SMD water unless another continuum is named, on B3LYP-D4's structures, which a learned potential proposed, and with B3LYP-D4's vibrations. Any CCSD(T) is Psi4 1.11's DLPNO, with MP2's correction to the basis limit and ωB97M-V's solvation. The separate reactants are the cluster alone, and the etchant with its waters, each at 1 mol/L but for water, which is pure. Every method's barrier is along the path whose top is the lowest found by ωB97M-V, though it may start from a minimum beside that path, and every method's highest free energy is on that same path, which needn't be the lowest by the other methods. These calculations missed their check against measurements. ωB97M-V's barriers are 13 kJ/mol (17%) off on average for molecules in water, and order 49 of 53 clearly different pairs rightly, but its differences are about as far off as the measured ones are large. Against films' etch rates it's 27 kJ/mol (30%) off for Si, Ge and their compounds, and 44 (54%) too low for metals' oxides. It orders only 24 of 35 clear pairs of films rightly, and wrongly makes nitride faster than silica in dilute HF, and Ge slower than Si in H₂O₂.", "In our oxidations by peroxides, ωB97M-V is on average 14 kJ/mol (about 12% of the barrier) above CCSD(T) at 100 highest saddles whose O–O is over 1.7 Å, by up to 49, but on average level with it at 292 shorter ones. So a barrier with a long O–O is probably too high, and its choice between two mechanisms with unlike O–O lengths is unreliable.", "The products' complex is the lowest oxidised form that was found, which may lie further steps beyond the last saddle."], "members": [{"member": "GeH₂(GeH₃)–GeH₃", "note": "Oxidation in one step.", "ωB97M-V": 146.5, "PBE0-D3(BJ)": 124.6, "r²SCAN-D4": 87.1, "LC-ωPBE-D3(BJ)": 172.4, "ωB97M-V in C-PCM": 161.0}, {"member": "GeH(GeH₃)F–GeH₃", "note": "Oxidation in several steps.", "ωB97M-V": 123.1, "PBE0-D3(BJ)": 105.7, "r²SCAN-D4": 69.7, "LC-ωPBE-D3(BJ)": 139.9, "ωB97M-V in C-PCM": 139.0}, {"member": "Ge(GeH₃)F₂–GeH₃", "note": "Oxidation in several steps.", "ωB97M-V": 112.6, "PBE0-D3(BJ)": 96.1, "r²SCAN-D4": 57.0, "LC-ωPBE-D3(BJ)": 131.9, "ωB97M-V in C-PCM": 122.4}], "agreement": {"margin": 4.0, "all methods": {"on_each_member's_sign": {"agree": 3, "disagree": 0}, "on_each_pair's_order": {"agree": 3, "disagree": 0}}, "PBE0-D3(BJ) against ωB97M-V": {"on_each_member's_sign": {"agree": 3, "disagree": 0}, "on_each_pair's_order": {"agree": 3, "disagree": 0}, "mean_difference": -18.6, "mean_absolute_difference_as_percent_of_the_mean_size": 14.6, "mean_absolute_difference_in_changes_between_members_as_percent_of_their_mean_size": 15.9}, "r²SCAN-D4 against ωB97M-V": {"on_each_member's_sign": {"agree": 3, "disagree": 0}, "on_each_pair's_order": {"agree": 3, "disagree": 0}, "mean_difference": -56.1, "mean_absolute_difference_as_percent_of_the_mean_size": 44.1, "mean_absolute_difference_in_changes_between_members_as_percent_of_their_mean_size": 17.7}, "LC-ωPBE-D3(BJ) against ωB97M-V": {"on_each_member's_sign": {"agree": 3, "disagree": 0}, "on_each_pair's_order": {"agree": 3, "disagree": 0}, "mean_difference": 20.7, "mean_absolute_difference_as_percent_of_the_mean_size": 16.2, "mean_absolute_difference_in_changes_between_members_as_percent_of_their_mean_size": 26.8}, "ωB97M-V in C-PCM against ωB97M-V": {"on_each_member's_sign": {"agree": 3, "disagree": 0}, "on_each_pair's_order": {"agree": 3, "disagree": 0}, "mean_difference": 13.4, "mean_absolute_difference_as_percent_of_the_mean_size": 10.5, "mean_absolute_difference_in_changes_between_members_as_percent_of_their_mean_size": 18.0}}}, {"quantity": "the path's highest free energy above the separate reactants at 25 °C, in kJ/mol", "methods_and_checks": ["Each cluster is a free molecule, whose name gives the bond that breaks after a dash, or as atoms 1 and 2 of its SMILES, and one step's rate isn't a film's etch rate. The functionals' values are def2-TZVPD single points by PySCF 2.15.1, in SMD water unless another continuum is named, on B3LYP-D4's structures, which a learned potential proposed, and with B3LYP-D4's vibrations. Any CCSD(T) is Psi4 1.11's DLPNO, with MP2's correction to the basis limit and ωB97M-V's solvation. The separate reactants are the cluster alone, and the etchant with its waters, each at 1 mol/L but for water, which is pure. Every method's barrier is along the path whose top is the lowest found by ωB97M-V, though it may start from a minimum beside that path, and every method's highest free energy is on that same path, which needn't be the lowest by the other methods. These calculations missed their check against measurements. ωB97M-V's barriers are 13 kJ/mol (17%) off on average for molecules in water, and order 49 of 53 clearly different pairs rightly, but its differences are about as far off as the measured ones are large. Against films' etch rates it's 27 kJ/mol (30%) off for Si, Ge and their compounds, and 44 (54%) too low for metals' oxides. It orders only 24 of 35 clear pairs of films rightly, and wrongly makes nitride faster than silica in dilute HF, and Ge slower than Si in H₂O₂.", "In our oxidations by peroxides, ωB97M-V is on average 14 kJ/mol (about 12% of the barrier) above CCSD(T) at 100 highest saddles whose O–O is over 1.7 Å, by up to 49, but on average level with it at 292 shorter ones. So a barrier with a long O–O is probably too high, and its choice between two mechanisms with unlike O–O lengths is unreliable.", "The products' complex is the lowest oxidised form that was found, which may lie further steps beyond the last saddle."], "members": [{"member": "GeH₂(GeH₃)–GeH₃", "ωB97M-V": 146.5, "PBE0-D3(BJ)": 124.6, "r²SCAN-D4": 87.1, "LC-ωPBE-D3(BJ)": 172.4, "ωB97M-V in C-PCM": 161.0}, {"member": "GeH(GeH₃)F–GeH₃", "ωB97M-V": 123.1, "PBE0-D3(BJ)": 105.7, "r²SCAN-D4": 69.7, "LC-ωPBE-D3(BJ)": 139.9, "ωB97M-V in C-PCM": 139.0}, {"member": "Ge(GeH₃)F₂–GeH₃", "ωB97M-V": 112.6, "PBE0-D3(BJ)": 96.1, "r²SCAN-D4": 57.0, "LC-ωPBE-D3(BJ)": 131.9, "ωB97M-V in C-PCM": 122.4}], "agreement": {"margin": 4.0, "all methods": {"on_each_member's_sign": {"agree": 3, "disagree": 0}, "on_each_pair's_order": {"agree": 3, "disagree": 0}}, "PBE0-D3(BJ) against ωB97M-V": {"on_each_member's_sign": {"agree": 3, "disagree": 0}, "on_each_pair's_order": {"agree": 3, "disagree": 0}, "mean_difference": -18.6, "mean_absolute_difference_as_percent_of_the_mean_size": 14.6, "mean_absolute_difference_in_changes_between_members_as_percent_of_their_mean_size": 15.9}, "r²SCAN-D4 against ωB97M-V": {"on_each_member's_sign": {"agree": 3, "disagree": 0}, "on_each_pair's_order": {"agree": 3, "disagree": 0}, "mean_difference": -56.1, "mean_absolute_difference_as_percent_of_the_mean_size": 44.1, "mean_absolute_difference_in_changes_between_members_as_percent_of_their_mean_size": 17.7}, "LC-ωPBE-D3(BJ) against ωB97M-V": {"on_each_member's_sign": {"agree": 3, "disagree": 0}, "on_each_pair's_order": {"agree": 3, "disagree": 0}, "mean_difference": 20.7, "mean_absolute_difference_as_percent_of_the_mean_size": 16.2, "mean_absolute_difference_in_changes_between_members_as_percent_of_their_mean_size": 26.8}, "ωB97M-V in C-PCM against ωB97M-V": {"on_each_member's_sign": {"agree": 3, "disagree": 0}, "on_each_pair's_order": {"agree": 3, "disagree": 0}, "mean_difference": 13.4, "mean_absolute_difference_as_percent_of_the_mean_size": 10.5, "mean_absolute_difference_in_changes_between_members_as_percent_of_their_mean_size": 18.0}}}, {"quantity": "the free energy of the whole reaction with the neutral reagent, between separate molecules with no explicit water at 25 °C, in kJ/mol", "methods_and_checks": ["Each cluster is a free molecule, whose name gives the bond that breaks after a dash, or as atoms 1 and 2 of its SMILES, and one step's rate isn't a film's etch rate. The functionals' values are def2-TZVPD single points by PySCF 2.15.1, in SMD water unless another continuum is named, on B3LYP-D4's structures, which a learned potential proposed, and with B3LYP-D4's vibrations. Any CCSD(T) is Psi4 1.11's DLPNO, with MP2's correction to the basis limit and ωB97M-V's solvation. The separate reactants are the cluster alone, and the etchant with its waters, each at 1 mol/L but for water, which is pure.", "Against eight measured equilibria, ωB97M-V's net reactions are 28 kJ/mol (109%) too favourable for the four in which HF replaces a borate's OH, and 6 (47%) off on average for the rest."], "members": [{"member": "GeH₂(GeH₃)–GeH₃", "ωB97M-V": -344.9, "PBE0-D3(BJ)": -326.2, "r²SCAN-D4": -328.3, "LC-ωPBE-D3(BJ)": -344.0, "CCSD(T)": -348.1, "ωB97M-V in C-PCM": -336.4}, {"member": "GeH(GeH₃)F–GeH₃", "ωB97M-V": -370.9, "PBE0-D3(BJ)": -352.0, "r²SCAN-D4": -355.2, "LC-ωPBE-D3(BJ)": -370.5, "CCSD(T)": -374.5, "ωB97M-V in C-PCM": -363.6}, {"member": "Ge(GeH₃)F₂–GeH₃", "ωB97M-V": -379.0, "PBE0-D3(BJ)": -360.0, "r²SCAN-D4": -363.2, "LC-ωPBE-D3(BJ)": -379.4, "CCSD(T)": -383.7, "ωB97M-V in C-PCM": -372.8}], "agreement": {"margin": 4.0, "all methods": {"on_each_member's_sign": {"agree": 3, "disagree": 0}, "on_each_pair's_order": {"agree": 3, "disagree": 0}}, "PBE0-D3(BJ) against ωB97M-V": {"on_each_member's_sign": {"agree": 3, "disagree": 0}, "on_each_pair's_order": {"agree": 3, "disagree": 0}, "mean_difference": 18.9, "mean_absolute_difference_as_percent_of_the_mean_size": 5.2, "mean_absolute_difference_in_changes_between_members_as_percent_of_their_mean_size": 0.9}, "r²SCAN-D4 against ωB97M-V": {"on_each_member's_sign": {"agree": 3, "disagree": 0}, "on_each_pair's_order": {"agree": 3, "disagree": 0}, "mean_difference": 16.0, "mean_absolute_difference_as_percent_of_the_mean_size": 4.4, "mean_absolute_difference_in_changes_between_members_as_percent_of_their_mean_size": 2.6}, "LC-ωPBE-D3(BJ) against ωB97M-V": {"on_each_member's_sign": {"agree": 3, "disagree": 0}, "on_each_pair's_order": {"agree": 3, "disagree": 0}, "mean_difference": 0.3, "mean_absolute_difference_as_percent_of_the_mean_size": 0.2, "mean_absolute_difference_in_changes_between_members_as_percent_of_their_mean_size": 3.8}, "CCSD(T) against ωB97M-V": {"on_each_member's_sign": {"agree": 3, "disagree": 0}, "on_each_pair's_order": {"agree": 3, "disagree": 0}, "mean_difference": -3.83, "mean_absolute_difference_as_percent_of_the_mean_size": 1.1, "mean_absolute_difference_in_changes_between_members_as_percent_of_their_mean_size": 4.4}, "ωB97M-V in C-PCM against ωB97M-V": {"on_each_member's_sign": {"agree": 3, "disagree": 0}, "on_each_pair's_order": {"agree": 3, "disagree": 0}, "mean_difference": 7.33, "mean_absolute_difference_as_percent_of_the_mean_size": 2.0, "mean_absolute_difference_in_changes_between_members_as_percent_of_their_mean_size": 6.7}}}]}